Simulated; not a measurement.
{"formula": "SiP", "space_group": "Cmc2_1", "property": "point defect", "of": {"defect": "interstitial H"}, "method": {"name": "HSE06 supercell at one k-point, with the atoms held where r²SCAN+rVV10 left them after a search in PBEsol, and corrected for its size", "program": "VASP 6.6.1, with our DFT code for the band gap and the permittivities, and pydefect 0.10.1 for the correction", "known_error": "Hydrogen's levels were 0.09 eV from measured ones on average in eight semiconductors."}, "notes": ["Charges from +1 to −1 were calculated, in a supercell of 72 atoms whose images lie 10.6 Å apart. There, at one mean-value k-point, away from Γ, VASP relaxed 14 defect structures with PBEsol, and then, with r²SCAN+rVV10, the best at each charge that the defect held. A relaxation stops, often at its first step in the second functional, once it is predicted to gain under 4 meV more in the first or 8 meV in the second, and that gain is counted. One that runs out of steps may have up to 50 meV left. The size correction (after Kumagai and Oba) uses a static permittivity of 6.8 to 10.8 by axis.", "Only its likeliest places were calculated, so a lower one may have been missed. Only the nearest neighbours are listed, so longer bonds may be left out.", "The remaining notes are on the crystal's structure and ground state.", "The gap in r²SCAN+rVV10 is typically 20 to 30% too narrow, by our tests."], "structure": {"cell": {"a": 3.518, "b": 20.508, "c": 13.829}, "sites": [["Si", "4a", 0, 0.0599, 0], ["Si", "4a", 0, 0.1707, 0.0416], ["Si", "4a", 0, 0.202, 0.6129], ["Si", "4a", 0, 0.205, 0.4438], ["Si", "4a", 0, 0.4326, 0.9288], ["Si", "4a", 0, 0.4356, 0.0981], ["P", "4a", 0, 0.0004, 0.6401], ["P", "4a", 0, 0.1138, 0.3521], ["P", "4a", 0, 0.2311, 0.9018], ["P", "4a", 0, 0.3106, 0.6423], ["P", "4a", 0, 0.3444, 0.1897], ["P", "4a", 0, 0.4589, 0.3993]], "relaxed_in": "r²SCAN+rVV10", "starting_structure": "a measured one from the Crystallography Open Database"}, "values": {"host_band_gap_eV": 1.87, "stable_charges": [1, -1], "transition_levels": [{"charges": "+1/-1", "above_valence_band_eV": 1.32, "below_conduction_band_eV": 0.55}]}, "ground_state": {"method": "r²SCAN+rVV10", "program": "our DFT code", "energy_above_hull_meV_per_atom": 0, "magnetic_order": "none"}, "notes_on_the_results": {"notes": ["VASP then ran HSE06 on three of the defect's structures and on the perfect cell, with the atoms held. Those are the states that were stable in r²SCAN or might become so, and the hybrid hasn't tested any other charge. The valence-band top is the perfect cell's highest level, moved by r²SCAN's step from its k-point to the true top, and the gap of 1.9 eV is HSE06's by our DFT code.", "As the Fermi level rises through the gap, the defect's charge goes from +1 to −1. (+1/−1) lies 1.32 eV above the valence-band top and 0.55 eV below the conduction-band bottom. It takes more than one electron at once (negative U), and there the charge 0 lies 0.47 eV higher by a hydrogen-like estimate.", "Counting from the valence-band top, the study from r²SCAN+rVV10's energies, in the same gap, has (+1/−1) at 1.29 eV.", "At a charge of +1, it has 1 P at 1.43 Å. At a charge of −1, it has 3 Si at 1.78 to 2.04 Å."]}, "run_times": {"this_property": ["Our DFT code, r²SCAN single point (24 atoms, 20 k-points): 20 s on 4 vCPUs (AMD EPYC).", "Our DFT code, r²SCAN single point (24 atoms, 135 k-points): 18 s on 16 vCPUs (AMD EPYC).", "Our DFT code, r²SCAN single point with band energies, 3 runs (24 atoms, 20 k-points): from 9 s (bands at 15 k-points) to 26 s (bands at 67 k-points) on 16 vCPUs (AMD EPYC), summing to 50 s.", "Our DFT code, HSE06 single point with band energies (24 atoms, 40 k-points, bands at 5 k-points): 3.5 min on 32 vCPUs (AMD EPYC).", "Our DFT code, r²SCAN single point with band energies (24 atoms, 81 k-points, bands at 4 k-points): 11 s on 16 vCPUs (AMD EPYC).", "Our DFT code, r²SCAN DFPT Γ-point phonons, permittivity and Born charges with their ground state (24 atoms, 40 k-points, further k-points of its own for the field's response): 2.0 min on 16 vCPUs (AMD EPYC).", "pydefect, finite-size charge corrections, 16 runs: 2 to 3 s each on 4 vCPUs (AMD EPYC), summing to 34 s.", "Its runs, timed or not, include those on the perfect crystal, and the semilocal search for the defect's structures."]}}